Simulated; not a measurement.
{"title": "Selective deposition: binding and first reactions of RuCp₂ [bis(cyclopentadienyl)ruthenium] on 4H-SiC(0001), with one OH on each top Si atom", "notation": "A star marks what is bound to the surface. Cp is cyclopentadienyl.", "series": [{"series": "Selective deposition: RuCp₂ [bis(cyclopentadienyl)ruthenium] on each surface", "what_changes": "the surface"}, {"series": "Selective deposition: each precursor on 4H-SiC(0001), with one OH on each top Si atom", "what_changes": "the precursor"}], "method": {"slab": "The slab was cut from the bulk crystal, with 4 bilayers and an H-capped back. The lowest bilayer and its H are held. The best arrangements from annealing with the learned potential PET-MAD-S were at most 0.01 eV lower in DFT. For this record DFT relaxed all but the 36 held atoms of the slab's 132 (Si₄₈C₄₈H₂₄O₁₂), in a periodic cell of 10.65 by 10.65 Å at 120° (0.98 nm²) that is 32.5 Å high.", "dft": "Plane-wave PAW DFT, with a cutoff of 540 eV (around which the plane waves fade out), the Γ point alone, Gaussian smearing of 0.01 eV and a dipole correction. Each gas is one molecule in a box, at the same cutoff. Structures were converged on r²SCAN+rVV10's own forces, to 0.03 eV/Å unless a doubt says otherwise, by our optimiser, in which a learned potential only chooses the next point. Each energy is then a single point with a search for lower electronic states, magnetic ones included. The values in HSE06-D3(BJ), optB88-vdW, rev-vdW-DF2 and ωB97M-V are such single points on r²SCAN+rVV10's structures, and not those methods' own minima or saddles.", "search_for_poses": "Poses of the whole molecule were proposed by the learned potential PET-MAD-S 1.6.0 and another learned potential, from 240 starts and by brief heating. DFT relaxed 7 of the lowest. The bound state is the lowest that stayed whole, of those and of the reactions' own starts, and a lower one may exist.", "search_for_reactions": "The sorts of reaction were chosen by rule, from the molecule's groups and the face's sites. Each was searched with the potential PET-MAD (PET-MAD-S 1.6, learned from r²SCAN without spin), with D3(BJ) added, from many docked starts at a few sites of each kind and from the lowest poses, by climbing from half-made bonds and by driving them. A second search with a learned potential proposed further paths. DFT followed the likeliest paths of the likeliest sorts, going by their tops and by how firmly their products are held. A product is its own path's, and a lower one may lie at another site. A saddle has a negative curvature in DFT, and was followed down on both sides. No barrier was searched for between the gas, the bound state and a path's own start. A lower path, or another reaction altogether, may exist.", "warnings": "The optimiser's points go through the program's interface for dynamics, which can warn of a trajectory's energy whenever the search jumps to an unrelated structure. A real change of electronic state at a given structure shows against its single point, and is then listed as a doubt.", "states": "All of these are r²SCAN+rVV10's, unless a key names another method. An atom's number is its place in the cell, and a bonded neighbour is any atom within about 1.3 times the sum of the covalent radii, which at a saddle can be a mere contact. Energies count from the surface before the step, with any arriving gas far away. An imaginary wavenumber is from DFT's curvature along a direction that the optimiser's model gave, so its size is a lower limit. A slab's gap and edges are those of the whole thin slab at its k-points, surface states and underside included, so they aren't the material's own. Where a molecule has no bound empty level, its LUMO is a state of its box. The dipole is the whole cell's, and is positive where its positive end is on top. Lists of vibrations hold the other atoms still, and so can give a smaller imaginary one. Positions are those of the molecule and the atoms that hold it, with the vacuum along +z."}, "known_errors": ["This method's transition states missed our check against measurements: r²SCAN+rVV10 put 18 of 19, mostly of small molecules on silicon and metals, lower against the gas than experiments do, and was off by 0.38 eV on average (76% of their mean size, or 3.7 decades in a rate at 250 °C), and rev-vdW-DF2 by 0.30 eV (59%). A second check judged r²SCAN+rVV10's mean errors by pass marks that we fixed beforehand. Its measurements are mostly of small molecules, and its desorptions mostly of weakly bound ones, near 200 K. The 55 free-energy barriers to desorption from metals were 22% off, mostly too high, which passes, but is no better than guessing one value for all (rev-vdW-DF2 was 30% off, mostly too low, and misses). Without Au and Ag r²SCAN+rVV10's error is 32%, which would miss. The 31 on bare oxides and graphite were 18% off, which passes (rev-vdW-DF2 was 29% off, and misses). The 20 prefactors of desorption were 1.5 decades off, mostly too high, which only just passes, but is no better than guessing one value for all. The 16 free-energy barriers to a first reaction on metals were 26% off, mostly too low, which misses (rev-vdW-DF2 was 26% off, mostly too low, and misses). The 14 free-energy barriers to a layer's decomposition on metals were 51% off, mostly too high, which misses, and is no better than guessing one value for all (rev-vdW-DF2 was 50% off, and misses). The worst was four times too high, in a perfect layer that left its fragments no free site, and 3 more layers gave no value. The 10 chances that a precursor reacts at a collision were 4.2 decades off, too high in 8, which misses, and is no better than guessing one value for all (rev-vdW-DF2 was 4.0 decades off, too high in 8, and misses). About half of those references are our estimates from the dose that saturates a face, whereas the calculation is for its best site. The 12 chances that H₂ or CH₄ reacts at a collision with a metal were 1.6 decades off, too high in 12, which passes (rev-vdW-DF2 was 1.0 decades off, too high in 10, and passes). The 43 full layers' densities were 27% off, which misses. On metals the outcome was right for 42 of 43 molecules that react on heating, and 18 of 27 that leave whole, which misses. Another 5 of its slowest cases hadn't ended. No rate was checked for a precursor of Mo, Ru or Hf, on a native oxide, or for any precursor on a layer.", "In r²SCAN+rVV10, 39 bound states moved by 0.02 eV on average (1% of the binding), and by 0.2 eV at most. The tops of 34 fastest reactions moved by 0.11 eV (11% of the barrier): four were lower by 0.1 to 0.5 eV, and three were higher, the worst by 0.8 and 1.2 eV. Once a slower reaction's top fell by 0.5 eV, which made it the fastest. Both searches share their potentials and their rules for sites, so they can miss the same path.", "Outside the rates, energies are electronic ones, extrapolated to no smearing, with no zero-point, thermal or entropy terms and no spin–orbit coupling. They hold for this slab and coverage, and the slab's size wasn't varied for this case.", "The face is one ideal slab, without steps, defects or impurities other than any that its description names, and it carries one such molecule in each cell.", "These are calculated steps on ideal slabs, and no forecast of whether or where a film grows, even where the methods agree. A rule that we built on such steps called 22 of 50 published cases of selective deposition rightly (44%), where always saying “no selectivity” gets 25."], "doubts": ["The full, ordered layer is an idealised ending. It ends on a hexagonally stacked bilayer, which is one of this polytype's two sorts of terrace."], "binding": {"value": {"quantity": "adsorption energy, which is negative where it binds. With its sign turned it's the barrier to desorption, if none lies in the way of adsorption", "eV": {"r²SCAN+rVV10": -0.57, "HSE06-D3(BJ)": -0.6, "optB88-vdW": -0.65, "rev-vdW-DF2": -0.46, "ωB97M-V": -0.63}, "agreement": "The slab's 5 methods with dispersion agree on the sign, and span 0.19 eV, or 33% of r²SCAN+rVV10's value."}, "relaxed_poses_above_the_lowest_in_r²SCAN+rVV10_eV": "0.00, 0.00, 0.00, 0.02, 0.03, 0.04, 0.04. These are the relaxations' own energies, before any search for a lower magnetic state.", "held_by": "no bond or hydrogen bond, going by distances", "shortest_distances_Å": {"its H to the face's O": 2.34}, "states": {"the surface alone": {"bonded_neighbours_Å": {"O111": "H112 0.97, Si86 1.65", "O119": "H120 0.97, Si90 1.65"}, "bader_charges_e": {"O111": -1.46, "O119": -1.46}, "gap_eV": {"r²SCAN+rVV10": 2.78, "HSE06-D3(BJ)": 3.37}, "band_edges_from_the_vacuum_eV": {"r²SCAN+rVV10": {"highest_filled": -5.78, "lowest_empty": -3.0}, "HSE06-D3(BJ)": {"highest_filled": -6.28, "lowest_empty": -2.91}}, "dipole_e_Å": -0.86}, "the free molecule": {"bonded_neighbours_Å": {"Ru133": "10 C at 2.18 to 2.18", "H141": "C136 1.08", "H153": "C148 1.08"}, "bader_charges_e": {"Ru133": 0.66, "H141": 0.04, "H153": 0.04}, "homo_lumo_gap_eV": {"r²SCAN+rVV10": 4.29, "HSE06-D3(BJ)": 5.16}}, "the bound molecule": {"bonded_neighbours_Å": {"O111": "H112 0.97, Si86 1.65", "O119": "H120 0.97, Si90 1.65", "Ru133": "10 C at 2.18 to 2.18", "H141": "C136 1.08", "H153": "C148 1.08"}, "bader_charges_e": {"O111": -1.46, "O119": -1.46, "Ru133": 0.66, "H141": 0.06, "H153": 0.07, "sum over the atoms from the gas": 0.01}, "gap_eV": {"r²SCAN+rVV10": 1.76, "HSE06-D3(BJ)": 2.62}, "dipole_e_Å": -0.84}}, "vibrations": {"method": "r²SCAN+rVV10, harmonic, with imaginary wavenumbers written as negative", "moving_atoms": "C10H10Ru", "zero_point_energy_less_the_reactants_eV": 0.03, "wavenumbers_per_cm": [3240, 3236, 3231, 3228, 3223, 3223, 3213, 3212, 3209, 3207, 1436, 1436, 1431, 1430, 1385, 1383, 1364, 1362, 1273, 1273, 1121, 1119, 1077, 1069, 1067, 1059, 1023, 1014, 1011, 1002, 918, 904, 900, 890, 865, 854, 850, 847, 835, 832, 824, 820, 812, 811, 610, 606, 602, 599, 460, 456, 397, 392, 382, 332, 158, 153, 77, 59, 55, 43, 23, 20, 14]}, "positions_Å": "Si86 -2.65 7.71 15.27; Si90 -2.65 10.78 15.26; O111 -2.56 7.79 16.91; H112 -3.35 8.18 17.32; O119 -2.58 10.86 16.91; H120 -3.38 11.24 17.31; Ru133 -0.26 8.60 20.86; C134 0.77 6.75 21.36; C135 0.43 6.73 19.98; C136 -1.00 6.80 19.88; C137 -1.53 6.86 21.20; C138 -0.44 6.83 22.12; H139 1.77 6.71 21.77; H140 1.12 6.67 19.15; H141 -1.57 6.81 18.96; H142 -2.58 6.91 21.46; H143 -0.51 6.86 23.20; C144 0.60 10.34 19.88; C145 0.96 10.35 21.27; C146 -0.24 10.43 22.03; C147 -1.34 10.47 21.13; C148 -0.82 10.42 19.80; H149 1.28 10.27 19.05; H150 1.96 10.31 21.66; H151 -0.31 10.46 23.11; H152 -2.39 10.54 21.40; H153 -1.41 10.42 18.89"}, "reactions": [{"sort": "exchange of its C₅H₅ with the face's O–H", "equation": "O–H* + RuCp₂ → O–Ru(C₅H₅)* + CpH", "reacting_bonds": {"where_the_path's_search_began": "at an OH bonded to one Si, with that group's own hydrogen, from a start that also touches an OH bonded to one Si", "bonds_to_form": ["H122–C144", "Ru133–O121"], "bonds_to_break": ["O121–H122"], "pairs_that_the_search_drew_together": ["Ru133–O119"], "bonds_free_to_break_or_stay": ["Ru133–C144", "Ru133–C145", "Ru133–C146", "Ru133–C147", "Ru133–C148"]}, "outcome": "Two saddles were found on the path. Another proposed path has a saddle 0.50 eV lower in r²SCAN+rVV10, but was passed over, as its product was poorer or its other stages higher or not found.", "doubts": ["Some of these results are doubtful; see the notes after them."], "values": [{"quantity": "barrier, from the bound molecule to the highest saddle", "eV": {"r²SCAN+rVV10": 2.94, "HSE06-D3(BJ)": 3.05, "optB88-vdW": 2.71, "rev-vdW-DF2": 2.91, "ωB97M-V": 2.99}, "agreement": "The slab's 5 methods with dispersion span 0.34 eV, or 12% of r²SCAN+rVV10's value."}, {"quantity": "energy of the highest saddle, from the reactants apart", "eV": {"r²SCAN+rVV10": 2.37, "HSE06-D3(BJ)": 2.45, "optB88-vdW": 2.05, "rev-vdW-DF2": 2.45, "ωB97M-V": 2.35}, "agreement": "The slab's 5 methods with dispersion agree on the sign, and span 0.40 eV, or 17% of r²SCAN+rVV10's value."}, {"quantity": "reaction energy with all the products on the surface, from the reactants apart", "eV": {"r²SCAN+rVV10": 1.19, "HSE06-D3(BJ)": 1.19, "optB88-vdW": 0.9, "rev-vdW-DF2": 1.28, "ωB97M-V": 1.11}, "agreement": "The slab's 5 methods with dispersion agree on the sign, and span 0.38 eV, or 32% of r²SCAN+rVV10's value."}, {"quantity": "reaction energy with the by-product in the gas, from the reactants apart", "eV": {"r²SCAN+rVV10": 1.58, "HSE06-D3(BJ)": 1.61, "optB88-vdW": 1.37, "rev-vdW-DF2": 1.62, "ωB97M-V": 1.54}, "agreement": "The slab's 5 methods with dispersion agree on the sign, and span 0.25 eV, or 16% of r²SCAN+rVV10's value."}, {"quantity": "desorption energy of the by-product, which includes the surface's relaxation afterwards, with no barrier searched for", "eV": {"r²SCAN+rVV10": 0.39, "HSE06-D3(BJ)": 0.41, "optB88-vdW": 0.47, "rev-vdW-DF2": 0.33, "ωB97M-V": 0.43}, "agreement": "The slab's 5 methods with dispersion agree on the sign, and span 0.14 eV, or 36% of r²SCAN+rVV10's value."}], "states": [{"state": "the path's start", "is": "a minimum", "energy_eV": -0.54, "lengths_Å": {"H122–C144": 3.11, "Ru133–O121": 4.09, "O121–H122": 0.97, "Ru133–O119": 5.5, "Ru133–C144": 2.18, "Ru133–C145": 2.18, "Ru133–C146": 2.18, "Ru133–C147": 2.18, "Ru133–C148": 2.18}, "bonded_neighbours_Å": {"O119": "H120 0.97, Si90 1.65", "O121": "H122 0.97, Si91 1.65", "H122": "O121 0.97", "Ru133": "10 C at 2.18 to 2.18", "C144": "H149 1.08, C148 1.43, C145 1.43, Ru133 2.18", "C145": "H150 1.08, C146 1.43, C144 1.43, Ru133 2.18", "C146": "H151 1.08, C145 1.43, C147 1.43, Ru133 2.18", "C147": "H152 1.08, C148 1.43, C146 1.43, Ru133 2.18", "C148": "H153 1.08, C147 1.43, C144 1.43, Ru133 2.18"}, "bader_charges_e": {"O119": -1.46, "O121": -1.46, "H122": 0.63, "Ru133": 0.66, "C144": -0.12, "C145": -0.11, "C146": -0.11, "C147": -0.11, "C148": -0.11, "sum over the atoms from the gas": 0.01}, "gap_eV": {"r²SCAN+rVV10": 1.79, "HSE06-D3(BJ)": 2.64}, "dipole_e_Å": -0.83}, {"state": "saddle 1", "is": "a saddle", "energy_eV": 1.88, "lengths_Å": {"H122–C144": 1.1, "Ru133–O121": 2.99, "O121–H122": 1.91, "Ru133–O119": 3.92, "Ru133–C144": 2.55, "Ru133–C145": 2.23, "Ru133–C146": 2.17, "Ru133–C147": 2.2, "Ru133–C148": 2.28}, "angles_deg": {"O121–H122–C144": 148, "Ru133–C144–H122": 86, "H122–O121–Ru133": 63, "C144–Ru133–O121": 63, "C145–Ru133–O121": 85, "C146–Ru133–O121": 120, "C147–Ru133–O121": 116, "C148–Ru133–O121": 80}, "imaginary_wavenumber_per_cm": 59, "bonded_neighbours_Å": {"O119": "H120 0.97, Si90 1.65", "O121": "Si91 1.62", "H122": "C144 1.10", "Ru133": "9 C at 2.11 to 2.28", "C144": "H149 1.10, H122 1.10, C148 1.49, C145 1.49", "C145": "H150 1.08, C146 1.41, C144 1.49, Ru133 2.23", "C146": "H151 1.08, C145 1.41, C147 1.44, Ru133 2.17", "C147": "H152 1.08, C148 1.40, C146 1.44, Ru133 2.20", "C148": "H153 1.08, C147 1.40, C144 1.49, Ru133 2.28"}, "bader_charges_e": {"O119": -1.46, "O121": -1.55, "H122": 0.2, "Ru133": 0.79, "C144": -0.01, "C145": -0.12, "C146": -0.1, "C147": -0.1, "C148": -0.1}, "gap_eV": {"r²SCAN+rVV10": 1.32, "HSE06-D3(BJ)": 2.22}, "dipole_e_Å": 0.3}, {"state": "intermediate 1", "is": "a minimum", "energy_eV": 1.79, "lengths_Å": {"H122–C144": 1.07, "Ru133–O121": 2.49, "O121–H122": 2.18, "Ru133–O119": 3.67, "Ru133–C144": 2.71, "Ru133–C145": 2.25, "Ru133–C146": 2.15, "Ru133–C147": 2.18, "Ru133–C148": 2.3}}, {"state": "saddle 2", "is": "a saddle", "energy_eV": 2.37, "lengths_Å": {"H122–C144": 1.09, "Ru133–O121": 2.11, "O121–H122": 3.2, "Ru133–O119": 3.41, "Ru133–C144": 3.63, "Ru133–C145": 2.6, "Ru133–C146": 2.82, "Ru133–C147": 3.81, "Ru133–C148": 4.21}, "angles_deg": {"O121–H122–C144": 116, "Ru133–C144–H122": 79, "H122–O121–Ru133": 83, "C144–Ru133–O121": 78, "C145–Ru133–O121": 93, "C146–Ru133–O121": 118, "C147–Ru133–O121": 109, "C148–Ru133–O121": 91}, "imaginary_wavenumber_per_cm": 58, "bonded_neighbours_Å": {"O119": "H120 0.97, Si90 1.64", "O121": "Si91 1.63, Ru133 2.11", "H122": "C144 1.09", "Ru133": "C134 2.10, C136 2.11, C138 2.12, C137 2.13, C135 2.16, O121 2.11", "C144": "H122 1.09, H149 1.10, C148 1.48, C145 1.49", "C145": "H150 1.08, C146 1.37, C144 1.49", "C146": "H151 1.08, C145 1.37, C147 1.45", "C147": "H152 1.08, C148 1.35, C146 1.45", "C148": "H153 1.08, C147 1.35, C144 1.48"}, "bader_charges_e": {"O119": -1.47, "O121": -1.5, "H122": 0.16, "Ru133": 0.8, "C144": 0.0, "C145": -0.12, "C146": -0.05, "C147": -0.04, "C148": -0.03}, "gap_eV": {"r²SCAN+rVV10": 1.96, "HSE06-D3(BJ)": 3.19}, "dipole_e_Å": -0.27}, {"state": "the path's end", "is": "a minimum", "energy_eV": 1.19, "lengths_Å": {"H122–C144": 1.1, "Ru133–O121": 2.11, "O121–H122": 5.11, "Ru133–O119": 3.63, "Ru133–C144": 5.04, "Ru133–C145": 5.24, "Ru133–C146": 5.86, "Ru133–C147": 5.8, "Ru133–C148": 5.41}, "bonded_neighbours_Å": {"O119": "H120 0.97, Si90 1.66", "O121": "Si91 1.60, Ru133 2.11", "H122": "C144 1.10", "Ru133": "C134 2.08, C138 2.09, C135 2.09, C137 2.11, C136 2.12, O121 2.11, O115 2.30, O117 2.33", "C144": "H149 1.10, H122 1.10, C145 1.49, C148 1.50", "C145": "H150 1.08, C146 1.35, C144 1.49", "C146": "H151 1.08, C145 1.35, C147 1.46", "C147": "H152 1.08, C148 1.35, C146 1.46", "C148": "H153 1.08, C147 1.35, C144 1.50"}, "bader_charges_e": {"O119": -1.46, "O121": -1.51, "H122": 0.03, "Ru133": 0.93, "C144": 0.01, "C145": -0.05, "C146": -0.04, "C147": -0.04, "C148": -0.07}, "gap_eV": {"r²SCAN+rVV10": 1.63, "HSE06-D3(BJ)": 2.46}, "dipole_e_Å": -0.78, "other_bonds_since_the_reactants": "O115–Ru133 and O117–Ru133 formed"}, {"state": "the surface after the step", "is": "a minimum", "lengths_Å": {"Ru133–O121": 2.1, "Ru133–O119": 3.64}, "bonded_neighbours_Å": {"O119": "H120 0.97, Si90 1.66", "O121": "Si91 1.60, Ru133 2.10", "Ru133": "C134 2.08, C138 2.09, C135 2.09, C137 2.10, C136 2.12, O121 2.10, O115 2.30, O117 2.32"}, "bader_charges_e": {"O119": -1.46, "O121": -1.51, "Ru133": 0.94}, "gap_eV": {"r²SCAN+rVV10": 1.67, "HSE06-D3(BJ)": 2.51}, "band_edges_from_the_vacuum_eV": {"r²SCAN+rVV10": {"highest_filled": -4.5, "lowest_empty": -2.83}, "HSE06-D3(BJ)": {"highest_filled": -5.22, "lowest_empty": -2.71}}, "dipole_e_Å": -0.77, "other_bonds_since_the_reactants": "O115–Ru133 and O117–Ru133 formed"}, {"state": "the leaving gas", "is": "a molecule of C₅H₆", "lengths_Å": {"H122–C144": 1.1}, "bonded_neighbours_Å": {"H122": "C144 1.10", "C144": "H122 1.10, H149 1.10, C145 1.50, C148 1.50", "C145": "H150 1.08, C146 1.35, C144 1.50", "C146": "H151 1.08, C145 1.35, C147 1.46", "C147": "H152 1.08, C148 1.35, C146 1.46", "C148": "H153 1.08, C147 1.35, C144 1.50"}, "bader_charges_e": {"H122": 0.03, "C144": 0.02, "C145": -0.05, "C146": -0.04, "C147": -0.04, "C148": -0.05}, "homo_lumo_gap_eV": {"r²SCAN+rVV10": 4.15, "HSE06-D3(BJ)": 5.0}}], "vibrations_at_its_top": {"method": "r²SCAN+rVV10, harmonic, with imaginary wavenumbers written as negative", "moving_atoms": "C10H12O2Ru", "zero_point_energy_less_the_reactants_eV": 0.0, "wavenumbers_per_cm": [3615, 3258, 3249, 3226, 3211, 3207, 3206, 3198, 3184, 3162, 3060, 2998, 1590, 1488, 1433, 1426, 1403, 1385, 1383, 1378, 1314, 1276, 1262, 1133, 1126, 1125, 1100, 1083, 1079, 1048, 1023, 1021, 1012, 993, 965, 948, 943, 939, 908, 898, 890, 864, 855, 830, 828, 826, 819, 783, 724, 713, 696, 582, 581, 551, 491, 455, 426, 407, 398, 288, 280, 267, 212, 206, 160, 144, 134, 123, 98, 95, 88, 62, 41, 17, -76]}, "positions_Å": {"saddle 2": "Si90 2.65 1.54 15.25; Si91 2.70 4.61 15.43; O119 2.60 1.53 16.89; H120 1.83 2.01 17.23; O121 2.87 4.62 17.05; H122 1.05 6.99 18.18; Ru133 2.98 4.10 19.09; C134 4.76 3.26 19.84; C135 4.03 2.22 19.17; C136 2.76 2.13 19.80; C137 2.72 3.03 20.91; C138 3.96 3.73 20.94; H139 5.74 3.61 19.58; H140 4.38 1.62 18.34; H141 1.95 1.47 19.49; H142 1.89 3.16 21.58; H143 4.26 4.51 21.63; C144 1.22 7.27 19.22; C145 2.32 6.50 19.87; C146 1.78 5.85 20.95; C147 0.35 6.08 21.01; C148 0.01 6.94 20.02; H149 1.42 8.35 19.23; H150 3.37 6.68 19.68; H151 2.33 5.34 21.73; H152 -0.31 5.63 21.74; H153 -0.98 7.29 19.78", "the surface after the step": "Si90 2.68 1.56 15.27; Si91 2.68 4.62 15.32; O119 2.80 1.60 16.92; H120 2.14 2.15 17.37; O121 2.74 4.61 16.91; Ru133 1.16 4.55 18.31; C134 2.43 4.42 19.95; C135 1.49 3.33 19.98; C136 0.17 3.91 20.06; C137 0.30 5.33 20.06; C138 1.71 5.65 19.99; H139 3.50 4.31 19.84; H140 1.73 2.28 19.97; H141 -0.76 3.36 20.10; H142 -0.51 6.04 20.08; H143 2.14 6.64 19.98"}, "notes_on_the_results": {"doubts": ["Another proposed path, which might be lower, came to nothing in DFT. What stays took another site."]}}], "rates": {"about": "Rates are by transition-state theory, from each named method's energies on r²SCAN+rVV10's structures, with a value for each temperature. The spread is the range of the methods' logarithms. rev-vdW-DF2 and optB88-vdW are close kin, so their agreement shows little. Gases are ideal, with their translation, rigid rotation, symmetry number and spin. Calculated vibrations are r²SCAN+rVV10's harmonic ones, of the whole molecule and of the surface's light atoms that it engages. A small imaginary one counts as real, and any under 50 cm⁻¹ is raised to that. Every site is taken to cover 0.2 nm², to match the calculated one, to ignore its neighbours and to trap each molecule that strikes it while it's empty. Desorption follows from that by detailed balance. “At once” marks a constant over kT/h, about 10¹³ s⁻¹, where this theory fails and no spread is given. A reaction's rate is how fast an unreacted site is converted for good, if that were its only reaction. A product can fall back until its by-product leaves, or until a further step uses it up, which is assumed to take a second. Only the time that a site spends unreacted is counted, so a rate can exceed that step's. The rate includes the wait for a molecule, so it can't exceed the collisions, and methods that all reach that limit may still differ on the barrier. Tunnelling, other conformers and a weakly bound molecule's free gliding are left out, so the spread isn't the whole error. These are single steps on an ideal face, and not rates of growth.", "celsius": [150, 250, 350, 450], "gas_pressure_Pa": 10, "log10_collisions_with_a_site_per_second": [4.2, 4.2, 4.1, 4.1], "the_whole_molecule": {"vibrations": "calculated", "entropy_of_adsorption_J_per_mol_K_at_250_C_and_1_bar": -159, "desorption": {"log10_prefactor_per_second_at_250_C": 16.3, "arrhenius_activation_energy_eV_at_250_C": {"r²SCAN+rVV10": 0.45, "rev-vdW-DF2": 0.34, "optB88-vdW": 0.54, "HSE06-D3(BJ)": 0.48, "ωB97M-V": 0.51}, "log10_rate_constant_per_second": {"r²SCAN+rVV10": [10.9, 11.9, 12.6, 13.1], "rev-vdW-DF2": [12.2, 13.0, "at once", "at once"], "optB88-vdW": [9.9, 11.1, 11.9, 12.5], "HSE06-D3(BJ)": [10.5, 11.6, 12.4, 12.9], "ωB97M-V": [10.1, 11.3, 12.1, 12.7], "spread": [2.3, 1.9, null, null]}}, "log10_share_of_sites_taken_if_it_did_not_react": {"r²SCAN+rVV10": [-6.6, -7.7, -8.5, -9.0], "rev-vdW-DF2": [-7.9, -8.8, -9.3, -9.7], "optB88-vdW": [-5.6, -6.9, -7.8, -8.4], "HSE06-D3(BJ)": [-6.3, -7.5, -8.2, -8.8], "ωB97M-V": [-5.9, -7.1, -8.0, -8.5], "spread": [2.3, 1.9, 1.5, 1.3]}}, "reactions": [{"equation": "O–H* + RuCp₂ → O–Ru(C₅H₅)* + CpH", "vibrations": "calculated", "over_its_transition_state_from_the_bound_molecule": {"log10_prefactor_per_second_at_250_C": 12.4, "arrhenius_activation_energy_eV_at_250_C": {"r²SCAN+rVV10": 2.92, "rev-vdW-DF2": 2.89, "optB88-vdW": 2.69, "HSE06-D3(BJ)": 3.03, "ωB97M-V": 2.97}, "log10_rate_constant_per_second": {"r²SCAN+rVV10": [-22.4, -15.7, -11.2, -8.0], "rev-vdW-DF2": [-22.0, -15.4, -10.9, -7.7], "optB88-vdW": [-19.6, -13.5, -9.3, -6.3], "HSE06-D3(BJ)": [-23.7, -16.8, -12.1, -8.7], "ωB97M-V": [-22.9, -16.2, -11.6, -8.3], "spread": [4.1, 3.3, 2.8, 2.4]}}, "log10_reverse_rate_constant_per_second": {"r²SCAN+rVV10": [-3.4, -0.7, 1.2, 2.5], "rev-vdW-DF2": [-3.2, -0.5, 1.3, 2.6], "optB88-vdW": [-3.1, -0.4, 1.4, 2.7], "HSE06-D3(BJ)": [-4.3, -1.4, 0.5, 2.0], "ωB97M-V": [-4.1, -1.3, 0.7, 2.1], "spread": [1.2, 1.0, 0.9, 0.7]}, "desorption_of_its_by_product": {"log10_prefactor_per_second_at_250_C": 15.5, "arrhenius_activation_energy_eV_at_250_C": {"r²SCAN+rVV10": 0.27, "optB88-vdW": 0.36, "HSE06-D3(BJ)": 0.3, "ωB97M-V": 0.31}, "log10_rate_constant_per_second": {"r²SCAN+rVV10": [12.2, 12.9, "at once", "at once"], "rev-vdW-DF2": [12.9, "at once", "at once", "at once"], "optB88-vdW": [11.2, 12.1, 12.6, 13.0], "HSE06-D3(BJ)": [11.9, 12.6, 13.1, "at once"], "ωB97M-V": [11.8, 12.5, 13.0, "at once"], "spread": [1.7, null, null, null]}}, "log10_chance_that_a_colliding_molecule_reacts_before_it_leaves": {"r²SCAN+rVV10": [-33.3, -27.7, -23.8, -21.0], "rev-vdW-DF2": [-34.2, -28.4, -24.4, -21.6], "optB88-vdW": [-29.5, -24.6, -21.3, -18.8], "HSE06-D3(BJ)": [-34.2, -28.4, -24.5, -21.6], "ωB97M-V": [-33.0, -27.5, -23.7, -20.9], "spread": [4.7, 3.8, 3.2, 2.8]}, "log10_rate_per_site_per_second": {"r²SCAN+rVV10": [-29.0, -23.5, -19.7, -16.9], "rev-vdW-DF2": [-29.9, -24.2, -20.3, -17.4], "optB88-vdW": [-25.3, -20.4, -17.1, -14.7], "HSE06-D3(BJ)": [-30.0, -24.3, -20.3, -17.5], "ωB97M-V": [-28.8, -23.3, -19.5, -16.8], "spread": [4.7, 3.9, 3.2, 2.8]}}]}, "run_times": ["placing of the adsorbate's starts, by geometry alone: 5 s on 4 vCPUs (AMD EPYC).", "relaxations with a learned potential, and not DFT, 2 runs (153 atoms): 3 to 46 s each on one shared H100.", "anneals by molecular dynamics, and relaxations with a learned potential, and not DFT, 3 runs (142 to 153 atoms): 30 to 55 s each on one shared H100.", "search for poses with the learned potential PET-MAD-S 1.6.0 and D3 (153 atoms): 1,881 s on 16 vCPUs (Intel Xeon).", "r²SCAN+rVV10 relaxation, with the learned potential PET-MAD choosing the steps, 15 runs (132 to 153 atoms): 32 to 383 s each on 16 vCPUs (AMD EPYC, Intel Xeon).", "r²SCAN+rVV10 single point, with a search for lower electronic states, 16 runs (132 to 153 atoms): 54 to 402 s each on 16 vCPUs (AMD EPYC, Intel Xeon).", "r²SCAN+rVV10 relaxation of a molecule in the DFT code, with the learned potential PET-MAD choosing the steps, 3 runs (11 to 21 atoms): 24 to 36 s each on 8 vCPUs (AMD EPYC).", "r²SCAN+rVV10 single point of a molecule in the DFT code, with a search for lower electronic states, 3 runs (11 to 21 atoms): 28 to 63 s each on 8 vCPUs (AMD EPYC).", "search for the step's paths with the learned potential PET-MAD and D3(BJ) (153 atoms): 7,862 s on 16 vCPUs (Intel Xeon).", "first guesses at the step's saddles with the learned potential PET-MAD and D3(BJ) (153 atoms): 565 s on 16 vCPUs (Intel Xeon).", "searches for saddles and their ends with a learned potential, and not DFT, 3 runs (153 atoms): 44 to 471 s each on one shared H100.", "turning groups about their bonds, with no energies: 3 s on 4 vCPUs (Intel Xeon).", "checks of the proposed structures with the learned potential PET-MAD and D3(BJ) (153 atoms): 270 s on 8 vCPUs (AMD EPYC).", "r²SCAN+rVV10 search for saddles and their ends in the DFT code, with the learned potential PET-MAD choosing the steps, 2 runs (153 atoms): 11,242 to 16,432 s each on 32 vCPUs (Intel Xeon).", "rev-vdW-DF2 single point of a molecule in the DFT code, with a search for lower electronic states, 3 runs (11 to 21 atoms): 16 to 108 s each on 8 vCPUs (AMD EPYC, Intel Xeon).", "optB88-vdW single point of a molecule in the DFT code, with a search for lower electronic states, 3 runs (11 to 21 atoms): 16 to 28 s each on 8 vCPUs (AMD EPYC).", "HSE06-D3(BJ) single point of a molecule in the DFT code, with a search for lower electronic states (21 atoms): 12 s on one H200.", "ωB97M-V single point of a molecule in the DFT code, with a search for lower electronic states (21 atoms): 16 s on one H200.", "HSE06-D3(BJ) single point of a molecule in the DFT code, with a search for lower electronic states, 2 runs (11 atoms): 20 s each on 8 vCPUs (AMD EPYC).", "ωB97M-V single point of a molecule in the DFT code, with a search for lower electronic states, 2 runs (11 atoms): 50 to 274 s each on 8 vCPUs (AMD EPYC, Intel Xeon).", "rev-vdW-DF2 single point, with a search for lower electronic states, 4 runs (132 to 153 atoms): 31 to 200 s each on 16 vCPUs (AMD EPYC, Intel Xeon).", "optB88-vdW single point, with a search for lower electronic states, 4 runs (132 to 153 atoms): 33 to 177 s each on 16 vCPUs (AMD EPYC, Intel Xeon).", "HSE06-D3(BJ) single point, with a search for lower electronic states, 4 runs (132 to 153 atoms): 134 to 747 s each on 16 vCPUs (AMD EPYC, Intel Xeon).", "ωB97M-V single point, with a search for lower electronic states, 4 runs (132 to 153 atoms): 580 to 2,253 s each on 16 vCPUs (Intel Xeon).", "rev-vdW-DF2 single points on 5 structures in the DFT code, with a search for lower electronic states (153 atoms): 256 s on 16 vCPUs (AMD EPYC).", "optB88-vdW single points on 5 structures in the DFT code, with a search for lower electronic states (153 atoms): 210 s on 16 vCPUs (AMD EPYC).", "HSE06-D3(BJ) single points on 5 structures in the DFT code, with a search for lower electronic states (153 atoms): 1,050 s on 16 vCPUs (Intel Xeon).", "ωB97M-V single points on 5 structures in the DFT code, with a search for lower electronic states (153 atoms): 10,954 s on 16 vCPUs (Intel Xeon).", "search for the lowest product with the learned potential PET-MAD and D3(BJ) (153 atoms): 490 s on 16 vCPUs (Intel Xeon).", "r²SCAN+rVV10 search near a path's top in the DFT code, with the learned potential PET-MAD choosing the steps (153 atoms): 755 s on 16 vCPUs (Intel Xeon).", "r²SCAN+rVV10 force constants by finite differences in the DFT code, 10 runs (132 to 153 atoms): 174 to 2,264 s each on 16 vCPUs (AMD EPYC, Intel Xeon).", "r²SCAN+rVV10 force constants by finite differences in the DFT code, 2 runs (11 to 21 atoms): 333 to 819 s each on 8 vCPUs (AMD EPYC)."]}